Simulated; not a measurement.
{"formula": "SnV2(PO4)3", "space_group": "C2", "property": "Mössbauer parameters", "of": {"nucleus": "119Sn"}, "method": {"name": "r²SCAN", "program": "dft", "known_error": "In our tests its isomer shifts missed 27 measured ones by 0.12 mm/s on average, and its splittings were typically a quarter off, and too large for tin(II)."}, "notes": ["The parameters are for atoms at rest. Velocities are for the γ ray of 23.87 keV. They are calculated without the U, on the structure and in the magnetic order that r²SCAN+U gave. The splitting has the sign of eQVzz, for the excited level's tabulated quadrupole moment Q of −132 mb (Stone, IAEA, INDC(NDS)-0833, 2021).", "The hyperfine field rests on the calculated magnetic order, leaves out its orbital and dipolar parts, and isn't given as a value. At Sb in Pd₂MnSb it was 15% too large (Phys. Rev. C 13, OSTI 7362589).", "The isomer shift is against CaSnO₃ or SnO₂, from the density at the nucleus by a straight line that is fitted to the measured shifts of 27 sites. How well it ranks similar crystals hasn't been tested.", "Spin–orbit coupling is left out, which can move the gradients at and beside Sn. In our tests it moved some heavy elements' by next to nothing, and Bi's in Bi₂Se₃ by over half.", "The gradients are those of the magnetic state, whose order, uneven filling of the orbitals or slight distortion can give a site a gradient or an asymmetry that the structure's symmetry forbids.", "The remaining notes are on the crystal's structure and ground state.", "In our tests on oxides, the gap in r²SCAN with a U missed measured ones by 0.5 eV on average, and was about as often too wide as too narrow.", "r²SCAN+U can choose the wrong magnetic order, or give one to a crystal that really has none.", "With a U, an order of the d orbitals can distort a crystal far more than it really does."], "caution": "The crystal's structure or ground state is in some doubt; see the notes after the results.", "values": {"sites": {"Sn": {"isomer_shift_mm_per_s": 3.9, "quadrupole_splitting_mm_per_s": 1.72, "Vzz_1e21_V_per_m2": -20.8, "asymmetry": 0.05, "Vzz_axis": "at 39° to its shortest bond (to O)", "contact_hyperfine_field_T": null}}}, "structure": {"cell": {"a": 14.648, "b": 8.392, "c": 9.064, "beta": 122.17}, "sites": [["Sn", "4c", 0.2331, 0, 0.196], ["V", "4c", 0.0956, 0.9971, 0.7904], ["V", "4c", 0.1027, 0.4957, 0.3121], ["P", "2a", 0, 0.7773, 0], ["P", "2b", 0, 0.7096, 0.5], ["P", "4c", 0.14, 0.3589, 0.9962], ["P", "4c", 0.1432, 0.1398, 0.4974], ["O", "4c", 0.0478, 0.4286, 0.8282], ["O", "4c", 0.0579, 0.0498, 0.3364], ["O", "4c", 0.0654, 0.6796, 0.1653], ["O", "4c", 0.0728, 0.6073, 0.4655], ["O", "4c", 0.0766, 0.8078, 0.6631], ["O", "4c", 0.0806, 0.8842, 0.9839], ["O", "4c", 0.129, 0.1373, 0.6517], ["O", "4c", 0.1382, 0.3194, 0.447], ["O", "4c", 0.1383, 0.3851, 0.1593], ["O", "4c", 0.1441, 0.1745, 0.9767], ["O", "4c", 0.2446, 0.4318, 0.0195], ["O", "4c", 0.2467, 0.5791, 0.4559]], "relaxed_in": "r²SCAN+U (U = 1 eV on V)", "starting_structure": "a calculated one from the Materials Project"}, "ground_state": {"method": "r²SCAN+U", "program": "dft", "energy_above_hull_meV_per_atom": 54, "magnetic_order": "ferromagnetic"}, "notes_on_the_results": {"notes": ["At Sn the calculation gives a contact hyperfine field of −3.7 T, counted as positive along the crystal's net spin moment.", "By Löwdin's projections, Sn's valence shell holds 1.86 s and 1.05 p electrons, of which the p orbital along the axis of Vzz holds 0.50 electrons, and the two across it 0.28 each on average. These counts move charge from anions to cations, so they compare only between sites with like neighbours, and to about 0.03 electron. In our tests such counts followed large changes of a gradient, but not always those of about 10%. In a few test crystals an s electron was worth about +3.6 mm/s of shift, and a p electron −0.4.", "The remaining notes are on the crystal's structure and ground state.", "The crystal's relaxation began in space group R-3c with 36 atoms in the primitive cell, and didn't keep that symmetry.", "The electrons with a U may settle in several states, and this is the lowest that a search found in this cell."]}, "run_times": {"this_property": ["r²SCAN single point, 3 runs (72 atoms, spin-polarised): from 2.5 min (15 k-points) to 8.1 min (50 k-points) on 16 vCPUs (AMD EPYC), summing to 18 min.", "r²SCAN single point with electric field gradients (72 atoms, 50 k-points, spin-polarised): 13 min on 16 vCPUs (AMD EPYC).", "Together these used 8.3 vCPU-hours."]}}